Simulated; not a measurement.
{"formula": "CaCoSnO4", "space_group": "Imma", "property": "effective masses", "method": {"name": "r²SCAN+U without spin–orbit coupling or phonons, as the bare bands' conductivity masses, averaged over each edge's carriers at 300 K", "program": "The DFT code and BoltzTraP2 26.3.1"}, "notes": ["A carrier's mass is the harmonic mean over directions.", "The distance to the next band is the least at one k-point, among the states within 0.1 eV of the edge.", "The moments are held in their order, which a real crystal may have lost at 300 K. Another order, even of nearly the same energy, can halve or double a heavy mass.", "Values are capped at 50 mₑ. A heavier mass is only rough, and the interpolation's noise can make it far too light.", "These masses can depend strongly on the U, and with the same U two codes differed by a quarter in one of our tests. Real carriers in such a crystal may hop as small polarons, which are left out.", "The remaining notes are on the crystal's structure and ground state.", "In our tests on oxides, the gap in r²SCAN with a U missed measured ones by 0.5 eV on average, and was about as often too wide as too narrow.", "r²SCAN+U can choose the wrong magnetic order, or give one to a crystal that really has none."], "caution": "Some of these results are doubtful; see the notes after them.", "values": {"electron_mass_mₑ": 0.4, "electron_masses_by_direction_mₑ": {"along b": 0.33, "along c": 0.41, "along a": 0.48}, "electron_density_of_states_mass_mₑ": 0.4, "effective_density_of_conduction_states_at_300_K_per_cm3": 6.3e+18, "distance_to_the_next_conduction_band_of_its_spin_eV": 1.17, "hole_mass_mₑ": 3.8, "hole_masses_by_direction_mₑ": {"along a": 1.3, "along b": 32, "along c": "over 50"}, "hole_density_of_states_mass_mₑ": 9.5, "effective_density_of_valence_states_at_300_K_per_cm3": 7.4e+20, "distance_to_the_next_valence_band_of_its_spin_eV": 0.0}, "structure": {"cell": {"a": 6.32, "b": 6.333, "c": 9.224}, "sites": [["Ca", "4e", 0, 0.25, 0.6359], ["Co", "4c", 0.25, 0.25, 0.25], ["Sn", "4a", 0, 0, 0], ["O", "8h", 0, 0.0285, 0.2211], ["O", "8i", 0.2182, 0.25, 0.0076]], "relaxed_in": "r²SCAN+U (U = 2.3 eV on Co)", "starting_structure": "a calculated one from the Alexandria database"}, "ground_state": {"method": "r²SCAN+U", "program": "dft", "energy_above_hull_meV_per_atom": 57, "magnetic_order": "antiferromagnetic"}, "notes_on_the_results": {"notes": ["Holes: 1.32 mₑ along a, 32.2 along b and 84 along c, with a harmonic mean of 3.75. Their density-of-states mass, with all bands and valleys, is 9.53 mₑ. At the edge's own wavevector, the next band of its spin lies 0.01 eV lower. Among the states within 0.1 eV of the edge, that vertical distance falls to zero.", "HSE06 puts a band edge in another valley, so the masses may differ from these.", "The magnetic cell is twice as large as the crystal's primitive cell. That folds the bands, so the next band can be the same one, brought from another wavevector."], "on_the_method": {"known_error": "We have no test on magnets or on bands as narrow as its holes', whose masses depend strongly on the functional and the U, and whose real carriers often hop as small polarons."}}, "run_times": {"this_property": ["r²SCAN+U single point with band energies, 7 runs (28 atoms, 100 k-points, spin-polarised): from 20 s (bands at 1 k-point) to 2.0 min (bands at 320 k-points) on 16 vCPUs (AMD EPYC), summing to 7.2 min.", "BoltzTraP2, band interpolation and Boltzmann transport (28 atoms, 14 bands, 483 irreducible k-points): 21 s on 4 vCPUs (AMD EPYC).", "Together these used 2.0 vCPU-hours."]}}